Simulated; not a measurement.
{"material": "Pm-3m HoTl(110) on P6/mmm TaB₂(10-11)", "family": "joints between two conductors", "design": {"substrate": "TaB2", "film": "HoTl", "fit": 1}, "method": "One abrupt interface between two stoichiometric slabs in vacuum, at 0 K, with the film strained to the substrate. Indices are on the axes of each space group's standard setting. Each crystal was relaxed beforehand in r²SCAN+rVV10 in VASP. The learned potential PET-MAD ranked its faces and endings, and with D3 chose the arrangement, and but for magnetic metals and some other magnets set the film's thinning and inner displacements and each slab's far face, which DFT holds as they are. r²SCAN+rVV10 in our DFT code (PAW, 480 eV, dipole correction) relaxed up to 6 Å on each side of the interface, and the same atoms of each slab alone, for up to three pairs of endings. The values are those of the pair with the highest work of separation less the cost of its two cuts, which is the potential's less what the bare slabs gain in DFT.", "check_against_measurements": {"summary": "The works were compared with published values for 30 pairs. The 6 pairs of solid elements, whose values rest on estimated surface energies, were 0.27 J/m² off (root mean square), but the 24 of a metal on a carbide, nitride or boride, mostly measured as liquid drops and then raised by 28% (the median by which the solid metals' calculated surface energies exceed their liquids' measured surface tensions), were 1.3 J/m² too high on average, and their differences hardly beat predicting none (1.15 against 1.26 J/m²). The work functions of 41 faces, nearly all of elements, were 0.31 eV off, and 0.11 eV too low on average. Works between other compounds, and the distance, are unchecked. About a fifth of the library was added after this comparison: most of its magnets, ordered alloys and semimetals, every crystal of over 24 atoms, and those with Pr, Nd or a noble gas.", "properties": {"work of separation": {"bar": "missed, with an error in a change of 1.18 J/m², against a bar of 0.45 and 1.44 for predicting no change", "least_change_taken_as_resolved": "1.45 J/m²"}, "contact potential": {"bar": "missed, with an error in a change of 0.41 eV, against a bar of 0.30 and 0.82 for predicting no change", "least_change_taken_as_resolved": "0.45 eV"}}}, "known_limit": "Where our DFT code holds a lanthanide's 4f shell in the core, it uses pslibrary's PAW files with an added f projector. That projector was set by agreement with VASP, so a repeat in VASP isn't wholly independent.", "warnings": ["The 4f electrons of Ho are held in the core, as for a trivalent atom, by pslibrary's PAW files with an added f projector that was set by agreement with VASP.", "Nothing tests how far the two crystals would react in time, or whether this interface could be grown. Other faces, endings or oxygen contents can give very different values."], "substrate": {"formula": "TaB2", "space_group": "P6/mmm", "lattice_lengths_A": [3.082, 3.082, 3.31], "face": "(10-11)", "cells_in_the_ending": 1, "outer_planes_before_relaxing": "B, Ta at 0.3 Å, B at 0.7 Å, B at 2.1 Å", "on_the_relaxed_bare_face": "each element's outermost atom lies at a depth of 0.0 Å for B and 0.4 Å for Ta", "bare_work_function_eV": 4.5}, "film": {"formula": "HoTl", "space_group": "Pm-3m", "lattice_lengths_A": [3.731, 3.731, 3.731], "face": "(110)", "cells_in_the_ending": 1, "outer_planes_before_relaxing": "HoTl, HoTl at 2.6 Å", "on_the_relaxed_bare_face": "each element's outermost atom lies at a depth of 0.0 Å for Tl and 0.1 Å for Ho", "note": "The lattice lengths are the unstrained crystal's, and the bare levels the strained film's.", "bare_work_function_eV": 3.84}, "fit": "4 cells of HoTl(110) on 6 of TaB₂(10-11), with [1-1-2] along [2-1-1-3], in 78.6 Å² and 148 atoms; the film is strained by +1.2% and −1.3% in the plane and +0.1% along its normal", "values": {"work_of_separation_J_per_m2": 2.33, "shortest_distance_across_A": 2.46, "contact_potential_eV": -0.66}, "standard_errors": {}, "definitions": {"work_of_separation_J_per_m2": "The energy to part the interface into two relaxed slabs, with the film still strained.", "shortest_distance_across_A": "The shortest distance between an atom of the substrate and one of the film.", "contact_potential_eV": "The film's work function less the substrate's, on the bare faces that join."}, "search": ["the learned potential PET-MAD, with D3's dispersion, relaxed 32 placings, and has a work of separation of 2.62 J/m² for this one", "TaB₂ ends, before relaxing and in one cell of its face, in B, Ta at 0.3 Å, B at 0.7 Å, B at 2.1 Å", "HoTl ends, before relaxing and in one cell of its face, in HoTl, HoTl at 2.6 Å", "the potential has no spin, and was given Y in place of Ho"], "other_endings": [], "bonding": "shortest distance across 2.46 Å (Ho–B, the film's atom first); contacts within 1.17 times their covalent radii and 0.7 Å of both atoms' shortest: Ho–B 15.3 per nm² at 2.46–3.22 Å, Tl–B 1.3 per nm² at 2.54 Å, Ho–Ta 5.1 per nm² at 2.94–3.38 Å, Tl–Ta 5.1 per nm² at 3.10–3.16 Å", "structure": {"cell_A": [[-3.082, -8.505, 0.0], [9.246, 0.0, 0.0], [0.0, 0.0, 38.4]], "symbols": "B Ta B B Ta B B Ta B B Ta B B Ta B B Ta B B Ta B B Ta B B Ta B B Ta B B Ta B B Ta B B Ta B B Ta B B Ta B B Ta B B Ta B B Ta B B Ta B B Ta B B Ta B B Ta B B Ta B B Ta B B Ta B B Ta B B Ta B B Ta B B Ta B B Ta B B Ta B B Ta B B Ta B B Ta B B Ta B B Ta B Ho Tl Ho Tl Ho Tl Ho Tl Ho Tl Ho Tl Ho Tl Ho Tl Ho Tl Ho Tl Ho Tl Ho Tl Ho Tl Ho Tl Ho Tl Ho Tl Ho Tl Ho Tl Ho Tl Ho Tl", "substrate_atoms": 108, "positions_from_the_learned_potential_A": [[7.71, -2.41, 7.13], [0.0, -4.19, 7.53], [0.0, -1.76, 7.4], [0.0, -0.67, 9.17], [7.71, -2.48, 9.53], [7.71, -0.07, 9.85], [0.0, -3.18, 11.24], [0.0, -0.77, 11.58], [7.7, -2.62, 11.93], [7.7, -1.5, 13.32], [0.0, -3.35, 13.66], [0.0, -0.95, 14.02], [7.71, -4.06, 15.38], [7.72, -1.66, 15.75], [0.01, -3.48, 16.1], [0.0, -2.38, 17.64], [7.68, -4.19, 17.71], [7.7, -1.76, 18.22], [1.54, -2.41, 7.13], [3.08, -4.19, 7.53], [3.08, -1.76, 7.4], [3.08, -0.67, 9.17], [1.54, -2.48, 9.53], [1.54, -0.07, 9.85], [3.08, -3.18, 11.24], [3.08, -0.77, 11.58], [1.54, -2.62, 11.93], [1.54, -1.5, 13.32], [3.08, -3.35, 13.66], [3.07, -0.95, 14.01], [1.54, -4.06, 15.38], [1.54, -1.66, 15.77], [3.09, -3.49, 16.06], [3.1, -2.35, 17.56], [1.62, -4.19, 17.72], [1.56, -1.81, 18.25], [6.17, -6.67, 7.13], [-1.54, -8.45, 7.53], [-1.54, -6.01, 7.4], [-1.54, -4.92, 9.17], [6.17, -6.73, 9.53], [6.16, -4.33, 9.85], [-1.54, -7.43, 11.24], [-1.54, -5.02, 11.58], [6.16, -6.87, 11.93], [6.16, -5.76, 13.32], [-1.54, -7.6, 13.66], [-1.54, -5.2, 14.01], [6.16, -8.32, 15.4], [6.16, -5.92, 15.72], [-1.55, -7.74, 16.09], [-1.55, -6.61, 17.58], [6.16, -8.45, 17.78], [6.14, -6.01, 18.04], [4.62, -2.41, 7.13], [6.17, -4.19, 7.53], [6.17, -1.76, 7.4], [6.17, -0.67, 9.17], [4.62, -2.48, 9.53], [4.62, -0.07, 9.85], [6.16, -3.18, 11.24], [6.16, -0.77, 11.58], [4.62, -2.62, 11.93], [4.62, -1.5, 13.32], [6.16, -3.36, 13.65], [6.17, -0.95, 14.01], [4.63, -4.07, 15.4], [4.61, -1.66, 15.71], [6.17, -3.47, 16.06], [6.18, -2.37, 17.54], [4.63, -4.2, 17.74], [4.64, -1.77, 18.03], [0.0, -6.67, 7.13], [1.54, -8.45, 7.53], [1.54, -6.01, 7.4], [1.54, -4.92, 9.17], [0.0, -6.73, 9.53], [0.0, -4.33, 9.85], [1.54, -7.43, 11.24], [1.54, -5.02, 11.58], [0.0, -6.87, 11.93], [-0.0, -5.76, 13.32], [1.54, -7.61, 13.65], [1.54, -5.2, 14.01], [-0.01, -8.31, 15.39], [-0.01, -5.9, 15.75], [1.52, -7.72, 16.06], [1.53, -6.6, 17.57], [0.0, -8.42, 17.74], [-0.01, -5.99, 18.21], [3.08, -6.67, 7.13], [4.62, -8.45, 7.53], [4.62, -6.01, 7.4], [4.62, -4.92, 9.17], [3.08, -6.73, 9.53], [3.08, -4.33, 9.85], [4.62, -7.43, 11.24], [4.62, -5.02, 11.58], [3.08, -6.87, 11.93], [3.08, -5.76, 13.32], [4.63, -7.6, 13.66], [4.62, -5.2, 14.01], [3.08, -8.32, 15.38], [3.08, -5.92, 15.73], [4.62, -7.75, 16.08], [4.61, -6.66, 17.66], [3.03, -8.47, 17.67], [3.08, -6.08, 18.15], [3.82, -1.99, 31.17], [6.91, -3.05, 31.27], [5.36, -4.1, 28.47], [5.36, -0.91, 28.48], [3.82, -1.97, 25.81], [6.9, -3.04, 25.81], [5.18, -4.02, 22.99], [5.25, -0.82, 23.05], [3.45, -1.94, 20.22], [6.43, -2.98, 20.33], [0.74, -4.11, 31.17], [3.82, -5.18, 31.27], [2.28, -6.23, 28.47], [2.28, -3.04, 28.48], [0.74, -4.1, 25.81], [3.82, -5.16, 25.81], [2.19, -6.15, 23.1], [2.1, -2.97, 23.15], [0.2, -3.48, 20.23], [3.19, -4.99, 20.41], [3.82, -8.37, 31.17], [0.74, -0.93, 31.27], [8.44, -1.98, 28.47], [5.36, -7.29, 28.48], [3.82, -8.35, 25.81], [0.74, -0.91, 25.81], [8.29, -1.85, 23.17], [5.37, -7.1, 23.15], [4.09, -8.11, 20.42], [0.74, -0.56, 20.69], [6.9, -6.24, 31.17], [0.74, -7.31, 31.27], [-0.8, -8.35, 28.47], [-0.8, -5.16, 28.48], [6.9, -6.22, 25.81], [0.74, -7.29, 25.81], [-0.83, -8.25, 23.22], [-0.91, -5.02, 23.07], [-1.97, -6.17, 20.2], [0.96, -7.3, 20.47]], "relaxed_positions_A": [[7.71, -2.41, 7.13], [0.0, -4.19, 7.53], [0.0, -1.76, 7.4], [0.0, -0.67, 9.17], [7.71, -2.48, 9.53], [7.71, -0.07, 9.85], [0.0, -3.18, 11.24], [0.0, -0.77, 11.58], [7.7, -2.62, 11.93], [7.7, -1.5, 13.32], [-0.01, -3.34, 13.65], [0.0, -0.93, 14.01], [7.7, -4.05, 15.4], [7.71, -1.65, 15.73], [0.0, -3.47, 16.11], [-0.0, -2.36, 17.68], [7.68, -4.16, 17.73], [7.68, -1.75, 18.21], [1.54, -2.41, 7.13], [3.08, -4.19, 7.53], [3.08, -1.76, 7.4], [3.08, -0.67, 9.17], [1.54, -2.48, 9.53], [1.54, -0.07, 9.85], [3.08, -3.18, 11.24], [3.08, -0.77, 11.58], [1.54, -2.62, 11.93], [1.54, -1.5, 13.32], [3.07, -3.35, 13.65], [3.07, -0.93, 14.01], [1.54, -4.05, 15.4], [1.54, -1.65, 15.76], [3.09, -3.48, 16.08], [3.09, -2.33, 17.58], [1.6, -4.18, 17.72], [1.55, -1.79, 18.25], [6.17, -6.67, 7.13], [-1.54, -8.45, 7.53], [-1.54, -6.01, 7.4], [-1.54, -4.92, 9.17], [6.17, -6.73, 9.53], [6.16, -4.33, 9.85], [-1.54, -7.43, 11.24], [-1.54, -5.02, 11.58], [6.16, -6.87, 11.93], [6.16, -5.76, 13.32], [-1.55, -7.6, 13.65], [-1.54, -5.19, 14.01], [6.16, -8.31, 15.41], [6.16, -5.91, 15.73], [-1.55, -7.73, 16.1], [-1.55, -6.58, 17.61], [6.16, -8.44, 17.77], [6.13, -5.99, 18.07], [4.62, -2.41, 7.13], [6.17, -4.19, 7.53], [6.17, -1.76, 7.4], [6.17, -0.67, 9.17], [4.62, -2.48, 9.53], [4.62, -0.07, 9.85], [6.16, -3.18, 11.24], [6.16, -0.77, 11.58], [4.62, -2.62, 11.93], [4.62, -1.5, 13.32], [6.15, -3.35, 13.65], [6.17, -0.93, 14.01], [4.62, -4.06, 15.41], [4.6, -1.66, 15.71], [6.16, -3.47, 16.07], [6.16, -2.35, 17.54], [4.63, -4.18, 17.75], [4.63, -1.76, 18.04], [0.0, -6.67, 7.13], [1.54, -8.45, 7.53], [1.54, -6.01, 7.4], [1.54, -4.92, 9.17], [0.0, -6.73, 9.53], [0.0, -4.33, 9.85], [1.54, -7.43, 11.24], [1.54, -5.02, 11.58], [0.0, -6.87, 11.93], [0.0, -5.76, 13.32], [1.53, -7.6, 13.65], [1.54, -5.19, 14.01], [-0.02, -8.29, 15.41], [-0.01, -5.89, 15.75], [1.51, -7.71, 16.07], [1.52, -6.58, 17.59], [-0.01, -8.4, 17.74], [-0.02, -5.97, 18.25], [3.08, -6.67, 7.13], [4.62, -8.45, 7.53], [4.62, -6.01, 7.4], [4.62, -4.92, 9.17], [3.08, -6.73, 9.53], [3.08, -4.33, 9.85], [4.62, -7.43, 11.24], [4.62, -5.02, 11.58], [3.08, -6.87, 11.93], [3.08, -5.76, 13.32], [4.62, -7.6, 13.65], [4.62, -5.19, 14.01], [3.07, -8.31, 15.4], [3.09, -5.91, 15.73], [4.62, -7.74, 16.1], [4.6, -6.65, 17.65], [3.03, -8.46, 17.69], [3.07, -6.08, 18.16], [3.7, -1.87, 31.14], [6.78, -2.93, 31.24], [5.24, -3.98, 28.44], [5.23, -0.79, 28.45], [3.7, -1.85, 25.78], [6.78, -2.92, 25.78], [5.11, -4.01, 22.93], [5.21, -0.78, 23.09], [3.49, -1.87, 20.24], [6.52, -2.92, 20.39], [0.61, -3.99, 31.14], [3.7, -5.06, 31.24], [2.15, -6.11, 28.44], [2.15, -2.92, 28.45], [0.61, -3.98, 25.78], [3.7, -5.04, 25.78], [2.12, -6.12, 23.06], [2.07, -2.93, 23.17], [0.27, -3.62, 20.31], [3.22, -4.94, 20.43], [3.7, -8.25, 31.14], [0.62, -0.81, 31.24], [8.32, -1.86, 28.44], [5.23, -7.17, 28.45], [3.7, -8.23, 25.78], [0.61, -0.79, 25.78], [8.18, -1.86, 23.12], [5.32, -7.12, 23.15], [4.08, -7.94, 20.39], [0.67, -0.62, 20.72], [6.78, -6.12, 31.14], [0.62, -7.19, 31.24], [-0.93, -8.23, 28.44], [-0.93, -5.04, 28.45], [6.78, -6.1, 25.78], [0.61, -7.17, 25.78], [-0.88, -8.22, 23.2], [-1.01, -5.0, 23.13], [-1.97, -6.19, 20.25], [0.88, -7.32, 20.53]], "largest_force_eV_per_A": 0.025}, "run_times": ["structure search with the learned potential PET-MAD and D3 (148 atoms): 196 s on 16 vCPUs (AMD EPYC).", "r²SCAN+rVV10 relaxation of a slab in our DFT code, 3 runs (40 to 148 atoms): 61 to 614 s each on 16 vCPUs (AMD EPYC, Intel Xeon).", "r²SCAN+rVV10 single point of a slab in our DFT code, 3 runs (40 to 148 atoms): 40 to 291 s each on 16 vCPUs (AMD EPYC)."]}